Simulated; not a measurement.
{"material": "Sc₃In on Si(110)", "family": "metallic compounds on silicon and germanium", "design": {"semiconductor": "Si", "face": "(110)", "contact": "Sc3In"}, "name": "Sc₃In on Si(110)", "semiconductor": "Si", "semiconductor_face": "(110)", "contact": "Sc3In", "contact_structure": "relaxed from COD 2310365", "contact_space_group": "P6_3/mmc", "spin": "none, so any magnetic order is left out", "terminating_element": null, "segregated_element": null, "method": "Periodic cells of alternating semiconductor and contact, each with two interfaces and its own orientation of the contact, which takes the strain. The learned potential PET-MAD chose each cell's endings and arrangement. Our DFT code then relaxed all but the semiconductor's middle in r²SCAN (PAW, 480 eV). A barrier joins r²SCAN's Fermi level to the bulk's HSE06 band edges through the electrostatic potential in that middle, with spin–orbit coupling in the valence edge. It and the interface energy are means of the cell's two interfaces. The interface energy is against the bulk semiconductor and the strained contact, whose strain energy is the learned potential's, at the chemical potentials given, and against the pure element for any added atoms. A relaxation has settled once its forces are under 0.12 eV/Å and the next step promises under 0.03 eV, or once they are under 0.35 eV/Å and two steps have gained under 0.03 eV.", "check_against_measurements": {"summary": "This method failed its comparison with measurements on such contacts. Against published barriers of 12 compound contacts on Si and Ge, half of them sputtered nitrides and most with one reading, it was 0.30 eV off (root mean square). The difference between two contacts was 0.36 eV off, which is worse than the 0.26 eV of predicting none, and had the right sign in only 7 of 18 pairs that differ by 0.2 eV or more. Three of the nitrides, including the worst miss, had an amorphous layer at the interface, which the calculation lacks, but it fails without them too. SiGe and interface energies are unchecked. So these values are this method's, and aren't known to be a real contact's.", "properties": {}}, "notes": ["every interface is clean and at 0 K; the search lets the outer 3 to 4 Å of each crystal mix, which for a reactive metal can take up most or all of the contact, as that may be only 11 Å thick", "the search is short and can miss the lowest arrangement, and the barriers have no image lowering or band bending", "the k-mesh is shifted to leave out the zone's centre, so states at a band's very edge aren't sampled; a negative barrier means that the Fermi level lies in the band, and its size is rough", "VASP supplied the band edges' small steps from the k-mesh to the true extrema, and the spin–orbit shift"], "caution": "Some of these results are doubtful; see the notes after them.", "electron_barrier_eV": 0.27, "hole_barrier_eV": 0.85, "hse06_band_gap_eV": 1.12, "interface_energy_J_per_m2": -1.04, "values_are": "means over the cells", "cells_without_a_result": 0, "barrier_standard_error_eV": 0.1, "barrier_standard_error_is": "from the 0.14 eV by which such a contact's cells usually scatter", "chemical_potentials_against_the_elements_eV": {"Si": 0.0, "Sc": -0.24, "In": -0.73}, "cells": [{"contact_face": "(10-10)", "contact_strains_percent": [5.1, -0.4], "area_angstrom2": 104.6, "formula": "In12Sc51Si130", "electron_barrier_eV": 0.25, "hole_barrier_eV": 0.87, "interface_energy_J_per_m2": -1.15, "rough_electron_barriers_at_the_semiconductors_upper_and_lower_faces_from_the_field_in_its_middle_eV": [0.34, 0.17], "depth_of_the_deepest_atom_whose_bonding_differs_from_the_bulks_angstrom": 3.7, "k_mesh": [6, 2, 1], "largest_force_eV_per_angstrom": 0.059, "relaxation_settled": true, "thickest_mixed_layer_angstrom": 5.5, "contact_atoms": 63, "contact_atoms_over_3.6_angstrom_from_the_semiconductors": 21, "structure_from_the_learned_potential": {"lattice_angstrom": [[0.0, 5.44, 0.0], [-19.232, 0.0, 0.0], [0.713, -1.506, 37.626]], "species": ["In", "In", "In", "Sc", "Sc", "Sc", "Sc", "Sc", "Sc", "Sc", "Sc", "Sc", "Si", "Si", "Sc", "Si", "Si", "Sc", "Si", "Sc", "Si", "Sc", "Si", "Sc", "Si", "Si", "Sc", "Si", "Sc", "Sc", "Si", "Si", "Si", "Si", "Si", "Si", "Si", "Si", "Si", "Si", "Si", "Si", "Si", "Si", "Si", "Si", "Si", "Si", "Si", "Si", "Si", "Si", "Si", "Si", "Si", "Si", "Si", "Si", "Si", "Si", "Si", "Si", "Si", "Si", "Si", "Si", "Si", "Si", "Si", "Si", "Si", "Si", "Si", "Si", "Si", "Si", "Si", "Si", "Si", "Si", "Si", "Si", "Si", "Si", "Si", "Si", "Si", "Si", "Si", "Si", "Si", "Si", "Si", "Si", "Si", "Si", "Si", "Si", "Si", "Si", "Si", "Si", "Si", "Si", "Si", "Si", "Si", "Si", "Si", "Si", "Si", "Si", "Si", "Si", "Si", "Si", "Si", "Si", "Si", "Si", "Si", "Si", "Si", "Si", "Si", "Si", "Si", "Si", "Si", "Si", "Si", "Si", "Si", "Si", "Si", "Si", "Si", "Si", "Sc", "Sc", "Sc", "Si", "Sc", "Si", "Si", "Si", "Si", "Sc", "Sc", "Sc", "Sc", "Si", "Si", "Si", "Si", "Sc", "Sc", "Si", "Sc", "Sc", "Sc", "Sc", "Si", "Sc", "Sc", "In", "In", "In", "Si", "In", "In", "In", "Sc", "Sc", "Sc", "Sc", "Sc", "Sc", "Sc", "Sc", "Sc", "Sc", "Sc", "Sc", "Sc", "Sc", "Sc", "Sc", "Sc", "Sc", "In", "In", "In"], "cartesian_positions_angstrom": [[-3.915, 5.154, -15.501], [-10.339, 5.222, -15.312], [-16.838, 5.39, -15.194], [-7.19, 5.316, -15.198], [-13.522, 5.34, -15.127], [-0.814, 5.395, -14.941], [-5.555, 2.339, -14.633], [-15.218, 2.672, -14.366], [-11.816, 2.35, -14.211], [-8.69, 2.796, -14.128], [-2.508, 2.668, -14.08], [-18.374, 2.698, -13.893], [-13.404, 3.967, -12.907], [-6.468, 4.125, -12.857], [-3.713, 5.358, -12.521], [-0.943, 4.202, -12.414], [-0.935, 1.206, -12.436], [-10.826, 4.996, -12.226], [-4.643, 2.627, -12.193], [-17.492, 5.388, -12.038], [-10.279, 2.26, -11.922], [-13.896, 1.157, -12.01], [-16.379, 2.68, -11.906], [-7.23, 1.214, -11.884], [-8.368, 3.753, -11.453], [-13.327, 3.866, -10.634], [-2.646, 3.035, -10.541], [-15.586, 4.499, -10.097], [-18.686, 2.515, -10.394], [-5.866, 4.216, -10.101], [-5.332, 1.555, -9.983], [0.253, 5.158, -9.761], [-16.073, 1.387, -9.858], [-10.006, 1.37, -9.755], [-8.269, 5.276, -9.698], [-3.505, 0.143, -9.69], [-12.007, 0.064, -9.52], [-13.655, 1.796, -9.423], [-1.49, 1.109, -9.248], [-17.184, 2.509, -7.773], [-5.733, 2.709, -7.812], [-15.473, 4.092, -7.7], [-9.738, 2.713, -7.774], [-19.016, 4.019, -7.693], [-3.779, 4.113, -7.765], [-7.768, 4.031, -7.75], [-11.597, 4.171, -7.608], [-1.77, 2.741, -7.595], [-13.513, 2.872, -7.421], [-13.491, 1.326, -5.7], [-9.622, 1.389, -5.8], [-5.773, 1.371, -5.835], [-1.895, 1.335, -5.736], [-17.308, 1.343, -5.754], [-11.528, 0.048, -5.706], [-7.709, -0.008, -5.819], [-3.831, 0.006, -5.8], [0.044, -0.028, -5.776], [-15.424, 0.001, -5.771], [-11.539, 4.08, -3.846], [-7.693, 4.08, -3.846], [-3.846, 4.08, -3.846], [0.0, 4.08, -3.846], [-15.386, 4.08, -3.846], [-9.616, 2.72, -3.846], [-5.77, 2.72, -3.846], [-1.923, 2.72, -3.846], [-17.309, 2.72, -3.846], [-13.462, 2.72, -3.846], [-9.616, 1.36, -1.923], [-5.77, 1.36, -1.923], [-1.923, 1.36, -1.923], [-17.309, 1.36, -1.923], [-13.462, 1.36, -1.923], [-7.693, 0.0, -1.923], [-3.846, 0.0, -1.923], [-19.232, 0.0, -1.923], [-15.386, 0.0, -1.923], [-11.539, 0.0, -1.923], [-7.693, 4.08, 0.0], [-3.846, 4.08, 0.0], [0.0, 4.08, 0.0], [-15.386, 4.08, 0.0], [-11.539, 4.08, 0.0], [-5.77, 2.72, 0.0], [-1.923, 2.72, 0.0], [-17.309, 2.72, 0.0], [-13.462, 2.72, 0.0], [-9.616, 2.72, 0.0], [-5.77, 1.36, 1.923], [-1.923, 1.36, 1.923], [-17.309, 1.36, 1.923], [-13.462, 1.36, 1.923], [-9.616, 1.36, 1.923], [-3.846, 0.0, 1.923], [-19.232, 0.0, 1.923], [-15.386, 0.0, 1.923], [-11.539, 0.0, 1.923], [-7.693, 0.0, 1.923], [-3.846, 4.08, 3.846], [0.0, 4.08, 3.846], [-15.386, 4.08, 3.846], [-11.539, 4.08, 3.846], [-7.693, 4.08, 3.846], [-1.923, 2.72, 3.846], [-17.309, 2.72, 3.846], [-13.462, 2.72, 3.846], [-9.616, 2.72, 3.846], [-5.77, 2.72, 3.846], [-1.939, 1.386, 5.848], [-17.312, 1.358, 5.762], [-13.494, 1.371, 5.782], [-9.627, 1.332, 5.741], [-5.73, 1.343, 5.77], [-0.019, 0.011, 5.736], [-15.399, -0.003, 5.806], [-11.572, 0.02, 5.731], [-7.668, 0.02, 5.726], [-3.825, -0.036, 5.82], [-0.078, 4.022, 7.594], [-7.67, 4.026, 7.569], [-9.651, 2.793, 7.573], [-11.594, 4.091, 7.62], [-17.294, 2.738, 7.684], [-13.497, 2.732, 7.712], [-3.776, 4.049, 7.792], [-5.719, 2.653, 7.732], [-15.376, 4.132, 7.797], [-1.903, 2.559, 7.946], [-0.173, 0.293, 9.161], [-7.852, 5.439, 9.388], [-11.583, 0.05, 9.472], [-9.657, 1.425, 9.442], [-17.327, 1.362, 9.615], [-13.381, 1.509, 9.71], [-5.891, 1.225, 9.678], [-3.732, 5.398, 9.761], [-15.237, 0.021, 9.812], [-17.585, 4.029, 10.35], [-5.933, 3.849, 10.351], [-1.828, 1.743, 10.763], [-1.24, 4.44, 10.859], [-9.814, 4.053, 10.887], [-12.606, 2.687, 11.68], [-10.484, 1.384, 11.693], [-3.623, 3.594, 11.74], [-15.333, 4.079, 11.925], [-7.812, 1.746, 11.919], [-12.767, 5.371, 12.086], [-16.51, 1.479, 12.178], [-4.687, 0.736, 12.171], [-19.049, 2.834, 12.3], [-19.013, 0.314, 12.353], [-7.321, 4.574, 12.576], [-2.741, 2.039, 13.597], [-1.828, 4.549, 13.633], [-9.7, 5.25, 13.685], [-14.912, 5.351, 13.951], [-17.442, 4.194, 13.907], [-10.976, 2.654, 13.985], [-5.286, 3.318, 13.944], [-14.109, 2.708, 14.12], [-8.124, 3.134, 14.458], [-0.271, 1.636, 14.712], [-7.007, 0.589, 14.982], [-12.357, 0.104, 15.059], [-4.015, 0.485, 15.222], [-16.546, 1.485, 15.318], [-9.522, 1.321, 15.873], [-0.052, 3.905, 16.746], [-12.94, 3.779, 17.186], [-6.511, 3.581, 16.997], [-16.049, 4.053, 16.768], [-9.663, 3.961, 16.755], [-3.258, 3.34, 16.535], [-1.87, 0.724, 17.594], [-14.533, 1.238, 17.721], [-8.126, 1.042, 18.034], [-17.899, 1.233, 17.888], [-11.342, 1.19, 17.827], [-5.035, 0.862, 17.865], [-17.714, 3.939, 19.673], [-11.257, 3.836, 19.71], [-4.791, 3.602, 19.607], [-1.583, 3.54, 19.425], [-14.527, 3.91, 19.75], [-8.042, 3.725, 19.682], [-3.099, 0.874, 20.493], [-16.172, 1.188, 20.637], [-9.677, 1.037, 20.709], [-0.037, 1.082, 20.673], [-12.88, 1.117, 20.599], [-6.491, 0.986, 20.572]]}, "structure_relaxed_in_r2scan": {"lattice_angstrom": [[0.0, 5.44, 0.0], [-19.232, 0.0, 0.0], [0.732, -1.529, 37.641]], "species": ["In", "In", "In", "Sc", "Sc", "Sc", "Sc", "Sc", "Sc", "Sc", "Sc", "Sc", "Si", "Si", "Sc", "Si", "Si", "Sc", "Si", "Sc", "Si", "Sc", "Si", "Sc", "Si", "Si", "Sc", "Si", "Sc", "Sc", "Si", "Si", "Si", "Si", "Si", "Si", "Si", "Si", "Si", "Si", "Si", "Si", "Si", "Si", "Si", "Si", "Si", "Si", "Si", "Si", "Si", "Si", "Si", "Si", "Si", "Si", "Si", "Si", "Si", "Si", "Si", "Si", "Si", "Si", "Si", "Si", "Si", "Si", "Si", "Si", "Si", "Si", "Si", "Si", "Si", "Si", "Si", "Si", "Si", "Si", "Si", "Si", "Si", "Si", "Si", "Si", "Si", "Si", "Si", "Si", "Si", "Si", "Si", "Si", "Si", "Si", "Si", "Si", "Si", "Si", "Si", "Si", "Si", "Si", "Si", "Si", "Si", "Si", "Si", "Si", "Si", "Si", "Si", "Si", "Si", "Si", "Si", "Si", "Si", "Si", "Si", "Si", "Si", "Si", "Si", "Si", "Si", "Si", "Si", "Si", "Si", "Si", "Si", "Si", "Si", "Si", "Si", "Si", "Sc", "Sc", "Sc", "Si", "Sc", "Si", "Si", "Si", "Si", "Sc", "Sc", "Sc", "Sc", "Si", "Si", "Si", "Si", "Sc", "Sc", "Si", "Sc", "Sc", "Sc", "Sc", "Si", "Sc", "Sc", "In", "In", "In", "Si", "In", "In", "In", "Sc", "Sc", "Sc", "Sc", "Sc", "Sc", "Sc", "Sc", "Sc", "Sc", "Sc", "Sc", "Sc", "Sc", "Sc", "Sc", "Sc", "Sc", "In", "In", "In"], "cartesian_positions_angstrom": [[-3.911, 5.181, -15.499], [-10.329, 5.254, -15.306], [-16.852, 5.4, -15.213], [-7.198, 5.334, -15.227], [-13.516, 5.356, -15.168], [-0.811, 5.366, -15.004], [-5.597, 2.335, -14.618], [-15.214, 2.656, -14.364], [-11.826, 2.323, -14.193], [-8.693, 2.788, -14.123], [-2.511, 2.657, -14.059], [-18.378, 2.697, -13.892], [-13.41, 3.999, -12.912], [-6.457, 4.137, -12.84], [-3.709, 5.351, -12.509], [-0.939, 4.209, -12.408], [-0.934, 1.181, -12.427], [-10.786, 5.008, -12.227], [-4.654, 2.67, -12.19], [-17.512, 5.368, -12.03], [-10.304, 2.268, -11.94], [-13.853, 1.186, -12.011], [-16.392, 2.612, -11.954], [-7.229, 1.216, -11.873], [-8.36, 3.755, -11.454], [-13.345, 3.87, -10.66], [-2.648, 3.024, -10.55], [-15.615, 4.49, -10.074], [-18.66, 2.54, -10.392], [-5.847, 4.219, -10.08], [-5.32, 1.56, -9.972], [0.349, 5.208, -9.681], [-16.079, 1.398, -9.884], [-9.996, 1.386, -9.771], [-8.264, 5.287, -9.696], [-3.497, 0.153, -9.696], [-12.009, 0.07, -9.524], [-13.679, 1.778, -9.421], [-1.467, 1.092, -9.271], [-17.193, 2.518, -7.766], [-5.733, 2.679, -7.798], [-15.486, 4.102, -7.688], [-9.737, 2.703, -7.774], [-19.031, 4.024, -7.669], [-3.791, 4.096, -7.778], [-7.775, 4.027, -7.754], [-11.6, 4.166, -7.612], [-1.784, 2.74, -7.614], [-13.522, 2.875, -7.432], [-13.494, 1.33, -5.703], [-9.625, 1.386, -5.8], [-5.78, 1.355, -5.823], [-1.9, 1.338, -5.745], [-17.313, 1.346, -5.751], [-11.53, 0.047, -5.709], [-7.715, -0.02, -5.822], [-3.833, -0.006, -5.812], [0.039, -0.029, -5.762], [-15.427, 0.006, -5.763], [-11.539, 4.08, -3.846], [-7.693, 4.08, -3.846], [-3.846, 4.08, -3.846], [0.0, 4.08, -3.846], [-15.386, 4.08, -3.846], [-9.616, 2.72, -3.846], [-5.77, 2.72, -3.846], [-1.923, 2.72, -3.846], [-17.309, 2.72, -3.846], [-13.462, 2.72, -3.846], [-9.616, 1.36, -1.923], [-5.77, 1.36, -1.923], [-1.923, 1.36, -1.923], [-17.309, 1.36, -1.923], [-13.462, 1.36, -1.923], [-7.693, 0.0, -1.923], [-3.846, 0.0, -1.923], [-19.232, 0.0, -1.923], [-15.386, 0.0, -1.923], [-11.539, 0.0, -1.923], [-7.693, 4.08, 0.0], [-3.846, 4.08, 0.0], [0.0, 4.08, 0.0], [-15.386, 4.08, 0.0], [-11.539, 4.08, 0.0], [-5.77, 2.72, 0.0], [-1.923, 2.72, 0.0], [-17.309, 2.72, 0.0], [-13.462, 2.72, 0.0], [-9.616, 2.72, 0.0], [-5.77, 1.36, 1.923], [-1.923, 1.36, 1.923], [-17.309, 1.36, 1.923], [-13.462, 1.36, 1.923], [-9.616, 1.36, 1.923], [-3.846, 0.0, 1.923], [-19.232, 0.0, 1.923], [-15.386, 0.0, 1.923], [-11.539, 0.0, 1.923], [-7.693, 0.0, 1.923], [-3.846, 4.08, 3.846], [0.0, 4.08, 3.846], [-15.386, 4.08, 3.846], [-11.539, 4.08, 3.846], [-7.693, 4.08, 3.846], [-1.923, 2.72, 3.846], [-17.309, 2.72, 3.846], [-13.462, 2.72, 3.846], [-9.616, 2.72, 3.846], [-5.77, 2.72, 3.846], [-1.939, 1.398, 5.868], [-17.311, 1.352, 5.756], [-13.498, 1.366, 5.779], [-9.631, 1.325, 5.74], [-5.73, 1.345, 5.766], [-0.02, 0.005, 5.75], [-15.399, -0.01, 5.811], [-11.576, 0.014, 5.731], [-7.667, 0.017, 5.724], [-3.826, -0.037, 5.822], [-0.071, 4.006, 7.601], [-7.686, 4.024, 7.556], [-9.653, 2.78, 7.571], [-11.596, 4.092, 7.624], [-17.285, 2.707, 7.678], [-13.498, 2.727, 7.707], [-3.797, 4.061, 7.796], [-5.742, 2.64, 7.734], [-15.375, 4.122, 7.806], [-1.932, 2.59, 7.97], [-0.156, 0.248, 9.196], [-7.87, 5.434, 9.37], [-11.6, 0.067, 9.477], [-9.665, 1.434, 9.473], [-17.306, 1.35, 9.612], [-13.39, 1.532, 9.723], [-5.931, 1.225, 9.698], [-3.746, 5.43, 9.751], [-15.22, 0.006, 9.834], [-17.57, 4.026, 10.35], [-5.928, 3.871, 10.335], [-1.815, 1.714, 10.758], [-1.239, 4.395, 10.876], [-9.826, 4.098, 10.88], [-12.585, 2.734, 11.652], [-10.492, 1.377, 11.708], [-3.654, 3.523, 11.763], [-15.326, 4.062, 11.938], [-7.822, 1.761, 11.925], [-12.811, 5.398, 12.087], [-16.456, 1.489, 12.164], [-4.688, 0.764, 12.163], [-19.041, 2.832, 12.305], [-18.989, 0.317, 12.322], [-7.295, 4.606, 12.581], [-2.736, 2.032, 13.569], [-1.818, 4.558, 13.596], [-9.682, 5.274, 13.667], [-14.897, 5.375, 13.934], [-17.439, 4.208, 13.885], [-10.972, 2.682, 13.964], [-5.268, 3.352, 13.957], [-14.093, 2.715, 14.134], [-8.1, 3.175, 14.442], [-0.285, 1.613, 14.734], [-7.022, 0.643, 14.99], [-12.326, 0.087, 15.028], [-3.99, 0.487, 15.242], [-16.558, 1.492, 15.296], [-9.566, 1.307, 15.871], [-0.056, 3.94, 16.72], [-12.918, 3.786, 17.174], [-6.497, 3.594, 16.984], [-16.035, 4.056, 16.749], [-9.648, 3.95, 16.742], [-3.229, 3.349, 16.523], [-1.908, 0.725, 17.632], [-14.545, 1.243, 17.716], [-8.14, 1.045, 18.027], [-17.921, 1.222, 17.863], [-11.345, 1.195, 17.832], [-5.046, 0.877, 17.885], [-17.687, 3.943, 19.651], [-11.242, 3.827, 19.717], [-4.784, 3.615, 19.621], [-1.559, 3.56, 19.428], [-14.503, 3.894, 19.76], [-8.009, 3.717, 19.657], [-3.092, 0.896, 20.55], [-16.156, 1.174, 20.631], [-9.683, 1.043, 20.711], [-0.038, 1.065, 20.666], [-12.869, 1.141, 20.605], [-6.512, 1.006, 20.592]]}}, {"contact_face": "(11-20)", "contact_strains_percent": [5.1, 3.5], "area_angstrom2": 62.8, "formula": "In8Sc31Si76", "electron_barrier_eV": 0.29, "hole_barrier_eV": 0.83, "interface_energy_J_per_m2": -0.93, "k_mesh": [6, 2, 1], "largest_force_eV_per_angstrom": 0.075, "relaxation_settled": true, "thickest_mixed_layer_angstrom": 5.2, "contact_atoms": 39, "contact_atoms_over_3.6_angstrom_from_the_semiconductors": 13, "structure_from_the_learned_potential": {"lattice_angstrom": [[0.0, 5.44, 0.0], [-11.539, 0.0, 0.0], [0.975, 1.072, 37.999]], "species": ["Sc", "Sc", "Sc", "Sc", "In", "In", "Sc", "Sc", "Si", "Si", "Si", "Si", "Sc", "Si", "Sc", "Sc", "Sc", "Si", "Sc", "Si", "Si", "Si", "Si", "Si", "Si", "Si", "Si", "Si", "Si", "Si", "Si", "Si", "Si", "Si", "Si", "Si", "Si", "Si", "Si", "Si", "Si", "Si", "Si", "Si", "Si", "Si", "Si", "Si", "Si", "Si", "Si", "Si", "Si", "Si", "Si", "Si", "Si", "Si", "Si", "Si", "Si", "Si", "Si", "Si", "Si", "Si", "Si", "Si", "Si", "Si", "Si", "Si", "Si", "Si", "Si", "Si", "Si", "Si", "Si", "Sc", "Si", "Si", "Si", "Si", "Si", "Sc", "Si", "Sc", "Si", "Si", "Sc", "Sc", "Sc", "Si", "Sc", "Sc", "In", "Sc", "Si", "In", "Sc", "Sc", "In", "Sc", "In", "Sc", "Sc", "Sc", "Sc", "Sc", "Sc", "In", "Sc", "In", "Sc"], "cartesian_positions_angstrom": [[-9.875, 2.597, -16.296], [-7.805, 0.193, -15.968], [-3.942, 2.707, -15.692], [-2.011, 5.597, -15.616], [-5.049, 0.092, -14.679], [-1.055, 2.783, -14.631], [-7.018, 3.039, -14.337], [-10.121, 4.584, -13.981], [-9.325, 1.754, -13.814], [-7.514, 0.145, -13.198], [-3.3, 4.011, -13.2], [-1.13, 5.051, -13.041], [-3.216, 1.365, -12.425], [-5.932, 1.764, -12.073], [-11.36, 1.632, -11.877], [-5.508, 4.461, -11.525], [-8.443, 3.183, -11.496], [-11.053, 4.266, -11.442], [-2.138, 4.034, -10.631], [-1.913, 1.417, -9.779], [-5.949, 1.427, -9.688], [-9.501, 1.397, -9.659], [-7.712, 5.249, -9.659], [-3.95, 0.182, -9.565], [-11.44, 5.521, -9.489], [-1.914, 2.719, -7.767], [-9.569, 2.7, -7.689], [-3.851, 4.102, -7.747], [-5.805, 2.749, -7.71], [-11.502, 4.055, -7.659], [-7.701, 4.108, -7.627], [-1.928, 1.367, -5.801], [-9.616, 1.362, -5.759], [-5.752, 1.362, -5.789], [-0.002, 0.007, -5.762], [-7.687, 0.023, -5.734], [-3.836, -0.01, -5.783], [0.0, 4.08, -3.846], [-7.693, 4.08, -3.846], [-3.846, 4.08, -3.846], [-9.616, 2.72, -3.846], [-5.77, 2.72, -3.846], [-1.923, 2.72, -3.846], [-9.616, 1.36, -1.923], [-5.77, 1.36, -1.923], [-1.923, 1.36, -1.923], [-7.693, 0.0, -1.923], [-3.846, 0.0, -1.923], [0.0, 0.0, -1.923], [-7.693, 4.08, 0.0], [-3.846, 4.08, 0.0], [0.0, 4.08, 0.0], [-5.77, 2.72, 0.0], [-1.923, 2.72, 0.0], [-9.616, 2.72, 0.0], [-5.77, 1.36, 1.923], [-1.923, 1.36, 1.923], [-9.616, 1.36, 1.923], [-3.846, 0.0, 1.923], [0.0, 0.0, 1.923], [-7.693, 0.0, 1.923], [-3.846, 4.08, 3.846], [0.0, 4.08, 3.846], [-7.693, 4.08, 3.846], [-1.923, 2.72, 3.846], [-9.616, 2.72, 3.846], [-5.77, 2.72, 3.846], [-1.938, 1.356, 5.778], [-9.603, 1.365, 5.774], [-5.783, 1.347, 5.761], [0.003, 0.022, 5.74], [-7.692, 0.003, 5.755], [-3.859, -0.0, 5.806], [-3.912, 4.064, 7.772], [-5.822, 2.673, 7.687], [-11.545, 4.077, 7.619], [-1.938, 2.756, 7.674], [-9.582, 2.755, 7.687], [-7.653, 4.121, 7.697], [-4.457, 1.015, 9.368], [-11.544, 5.437, 9.491], [-9.55, 1.271, 9.539], [-7.442, 5.314, 9.73], [-1.718, 1.628, 9.725], [-4.686, 3.757, 10.113], [-7.19, 2.505, 10.347], [-3.656, -0.218, 11.694], [-9.691, 4.452, 11.249], [-0.638, 2.944, 11.358], [-9.977, 1.845, 11.873], [-6.281, 4.836, 12.215], [-3.399, 2.59, 12.193], [-1.021, 0.15, 12.064], [-6.181, 1.969, 12.936], [-3.902, 0.22, 14.313], [-11.612, 2.916, 13.911], [-9.686, 0.197, 14.001], [-8.358, 3.032, 14.258], [-5.419, 3.424, 14.585], [-1.051, 0.221, 15.025], [-6.851, 0.652, 15.393], [-2.706, 2.865, 15.93], [0.39, 3.611, 16.753], [-5.97, 3.557, 17.215], [-4.521, 0.794, 17.347], [-9.81, 0.962, 16.898], [-1.834, -0.131, 17.78], [-0.488, 2.07, 19.122], [-7.065, 0.904, 18.866], [-8.937, 3.637, 18.638], [-3.411, 3.16, 19.112], [-6.08, 3.772, 20.44], [-11.996, 4.523, 20.385], [-9.603, 0.97, 20.496], [-3.709, 0.581, 20.377]]}, "structure_relaxed_in_r2scan": {"lattice_angstrom": [[0.0, 5.44, 0.0], [-11.539, 0.0, 0.0], [1.168, 0.785, 38.019]], "species": ["Sc", "Sc", "Sc", "Sc", "In", "In", "Sc", "Sc", "Si", "Si", "Si", "Si", "Sc", "Si", "Sc", "Sc", "Sc", "Si", "Sc", "Si", "Si", "Si", "Si", "Si", "Si", "Si", "Si", "Si", "Si", "Si", "Si", "Si", "Si", "Si", "Si", "Si", "Si", "Si", "Si", "Si", "Si", "Si", "Si", "Si", "Si", "Si", "Si", "Si", "Si", "Si", "Si", "Si", "Si", "Si", "Si", "Si", "Si", "Si", "Si", "Si", "Si", "Si", "Si", "Si", "Si", "Si", "Si", "Si", "Si", "Si", "Si", "Si", "Si", "Si", "Si", "Si", "Si", "Si", "Si", "Sc", "Si", "Si", "Si", "Si", "Si", "Sc", "Si", "Sc", "Si", "Si", "Sc", "Sc", "Sc", "Si", "Sc", "Sc", "In", "Sc", "Si", "In", "Sc", "Sc", "In", "Sc", "In", "Sc", "Sc", "Sc", "Sc", "Sc", "Sc", "In", "Sc", "In", "Sc"], "cartesian_positions_angstrom": [[-9.753, 2.607, -16.466], [-7.749, 0.21, -15.952], [-3.895, 2.804, -15.797], [-2.013, 5.572, -15.376], [-5.027, 0.168, -14.64], [-0.943, 2.781, -14.873], [-6.962, 3.013, -14.287], [-10.078, 4.575, -13.982], [-9.36, 1.803, -13.882], [-7.509, 0.111, -13.192], [-3.331, 4.011, -13.196], [-1.131, 4.9, -12.96], [-3.194, 1.358, -12.409], [-5.922, 1.742, -12.022], [-11.392, 1.58, -11.924], [-5.528, 4.447, -11.478], [-8.446, 3.115, -11.535], [-11.001, 4.216, -11.418], [-2.093, 4.066, -10.547], [-1.913, 1.433, -9.827], [-5.979, 1.394, -9.662], [-9.504, 1.391, -9.663], [-7.753, 5.209, -9.666], [-3.951, 0.204, -9.55], [-11.427, 5.516, -9.488], [-1.923, 2.702, -7.774], [-9.582, 2.693, -7.692], [-3.861, 4.091, -7.759], [-5.814, 2.735, -7.709], [-11.519, 4.05, -7.659], [-7.71, 4.099, -7.622], [-1.934, 1.362, -5.801], [-9.624, 1.359, -5.76], [-5.754, 1.361, -5.785], [-0.008, 0.002, -5.762], [-7.69, 0.023, -5.736], [-3.843, -0.023, -5.792], [0.0, 4.08, -3.846], [-7.693, 4.08, -3.846], [-3.846, 4.08, -3.846], [-9.616, 2.72, -3.846], [-5.77, 2.72, -3.846], [-1.923, 2.72, -3.846], [-9.616, 1.36, -1.923], [-5.77, 1.36, -1.923], [-1.923, 1.36, -1.923], [-7.693, 0.0, -1.923], [-3.846, 0.0, -1.923], [0.0, 0.0, -1.923], [-7.693, 4.08, 0.0], [-3.846, 4.08, 0.0], [0.0, 4.08, 0.0], [-5.77, 2.72, 0.0], [-1.923, 2.72, 0.0], [-9.616, 2.72, 0.0], [-5.77, 1.36, 1.923], [-1.923, 1.36, 1.923], [-9.616, 1.36, 1.923], [-3.846, 0.0, 1.923], [0.0, 0.0, 1.923], [-7.693, 0.0, 1.923], [-3.846, 4.08, 3.846], [0.0, 4.08, 3.846], [-7.693, 4.08, 3.846], [-1.923, 2.72, 3.846], [-9.616, 2.72, 3.846], [-5.77, 2.72, 3.846], [-1.936, 1.364, 5.789], [-9.607, 1.372, 5.771], [-5.777, 1.354, 5.769], [0.005, 0.022, 5.743], [-7.694, 0.015, 5.75], [-3.853, -0.006, 5.799], [-3.893, 4.088, 7.781], [-5.821, 2.707, 7.695], [-11.541, 4.089, 7.634], [-1.934, 2.763, 7.692], [-9.586, 2.759, 7.688], [-7.664, 4.131, 7.688], [-4.498, 0.995, 9.349], [-11.513, 5.492, 9.476], [-9.506, 1.29, 9.545], [-7.373, 5.31, 9.711], [-1.732, 1.622, 9.745], [-4.715, 3.755, 10.122], [-7.217, 2.464, 10.431], [-3.686, -0.204, 11.669], [-9.689, 4.462, 11.224], [-0.596, 2.878, 11.437], [-9.982, 1.83, 11.888], [-6.324, 4.826, 12.212], [-3.398, 2.619, 12.196], [-1.034, 0.091, 12.015], [-6.18, 1.935, 12.958], [-4.048, 0.369, 14.265], [-11.657, 2.839, 14.074], [-9.767, 0.106, 14.031], [-8.385, 2.927, 14.094], [-5.554, 3.487, 14.596], [-1.162, 0.113, 14.915], [-6.981, 0.464, 15.498], [-3.012, 3.081, 15.747], [-0.235, 3.492, 17.162], [-5.962, 3.336, 17.292], [-4.506, 0.594, 17.317], [-10.022, 0.817, 16.975], [-1.699, 0.744, 17.61], [-0.181, 2.062, 19.789], [-7.069, 0.688, 18.893], [-9.016, 3.488, 18.421], [-3.092, 3.492, 18.882], [-5.695, 3.544, 20.517], [-11.891, 4.69, 20.161], [-9.348, 0.658, 20.691], [-3.55, 0.754, 20.362]]}}], "notes_on_the_results": {"notes": ["the chemical potentials given are in the middle of the range that the two crystals allow; the search could add or remove atoms at those, as if from a reservoir, and the interface energy includes what that gained; had the two crystals been their only source, with pure elements left over, the same cells would give about −0.8 J/m², or less if those elements reacted in turn", "in all of its cells the two crystals have mixed, so the interface isn't abrupt: the barrier there is that of the mixed layer found, and not of the contact's own crystal and face, and the interface energy includes the heat of that reaction, as far as this thin cell and short search let it go"]}, "run_times": ["structure search with the learned potential PET-MAD, 2 runs (115 to 193 atoms): 559 to 954 s each on 16 vCPUs (AMD EPYC).", "r²SCAN relaxation in our DFT code, 2 runs (115 to 193 atoms): 296 to 326 s each on 16 vCPUs (Intel Xeon).", "r²SCAN single point in our DFT code (193 atoms): 1,301 s on 16 vCPUs (AMD EPYC).", "r²SCAN single point in our DFT code (115 atoms): 61 s on 16 vCPUs (AMD EPYC)."]}